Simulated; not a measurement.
{"formula": "Tc", "space_group": "P6_3/mmc", "property": "the elastic constants, and the bulk, shear and Young's moduli", "method": {"name": "small strains, starting from the crystal as relaxed in BLYP", "program": "our DFT code", "run_in": "BLYP", "as_run": ["Our DFT code strained the relaxed crystal, in BLYP."], "in_general": "The cell is strained slightly along each independent direction, its atoms are relaxed, and the elastic constants are read from the stresses, in the ground state's own method and magnetic order. The moduli are Hill's means for a dense polycrystal at 0 K. They say how a perfect crystal gives at first, and nothing of when it yields or breaks. Our DFT code, VASP or ABINIT gives the forces and stresses, and our own scripts fit the constants to them. Outside our DFT code they also relax the atoms, and they correct VASP's stress for its cutoff."}, "notes": ["Our DFT code strained the relaxed crystal, in BLYP."], "values": {"bulk_modulus_in_GPa": 264, "shear_modulus_in_GPa": 119, "Young's_modulus_in_GPa": 309}, "structure": {"cell": {"a": 2.795, "c": 4.454}, "sites": [["Tc", "2c", "1/3", "2/3", 0.25]], "relaxed_in": "BLYP", "starting_structure": "a measured one from the Crystallography Open Database"}, "notes_on_the_results": {"notes": ["Elastic constants in GPa (atoms relaxed under strains of about 2%, x along a and y in the plane of a and b): C₁₁ = 430, C₁₂ = 191, C₁₃ = 164, C₃₃ = 476, C₄₄ = 104.", "A polycrystal, by Hill's mean: bulk modulus 264 GPa, shear modulus 119 GPa, Young's modulus 309 GPa, Poisson's ratio 0.30."]}, "run_times": {"this_calculation": ["Our DFT code, BLYP relaxation in a fixed cell for the elastic constants, 2 runs (2 atoms, 15,138 k-points, 1 step): 4 to 5 s each on 4 vCPUs (AMD EPYC).", "Our DFT code, BLYP relaxation in a fixed cell for the elastic constants, 2 runs (2 atoms, 15,138 k-points, 10 steps): 48 to 67 s each on 16 vCPUs (AMD EPYC).", "Together these used 31 vCPU-minutes."]}}